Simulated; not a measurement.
{"formula": "YFeB4", "space_group": "Pbam", "property": "altermagnetism and spin splitting", "method": {"name": "r²SCAN", "program": "The DFT code and BoltzTraP2 26.3.1", "known_error": "Its classing of a given order agreed with a second analysis for all 137 antiferromagnets in our tests, and r²SCAN overstated the largest splitting by 40% in the one metal that we set against photoemission (Yang et al., arXiv:2405.12575)."}, "notes": ["The remaining notes are on the crystal's structure and ground state.", "r²SCAN can give a metal moments that are too large, or that the real one lacks, and can choose the wrong order."], "caution": "Some of these results are doubtful; see the notes after them.", "structure": {"cell": {"a": 5.894, "b": 11.407, "c": 3.418}, "sites": [["Y", "4g", 0.1266, 0.15, 0], ["Fe", "4g", 0.1275, 0.4155, 0], ["B", "4h", 0.0228, 0.6907, 0.5], ["B", "4h", 0.1125, 0.5465, 0.5], ["B", "4h", 0.1395, 0.9675, 0.5], ["B", "4h", 0.2189, 0.8166, 0.5]], "relaxed_in": "r²SCAN", "starting_structure": "a calculated one from the Materials Project"}, "values": {"is_altermagnet": true, "largest_spin_moment_within_a_sphere_μB": 1.62, "wave_type": "d", "mean_splitting_in_the_top_1_eV_of_filled_states_eV": 0.04, "mean_splitting_in_the_bottom_1_eV_of_empty_states_eV": 0.042, "largest_splitting_in_those_filled_states_eV": 0.224, "largest_spin_polarisation_of_a_current_percent": null, "is_clearly_below_other_sorts_of_order": false, "best_other_order_less_best_altermagnet_meV_per_magnetic_atom": 0.4}, "ground_state": {"method": "r²SCAN", "program": "dft", "energy_above_hull_meV_per_atom": 0, "magnetic_order": "antiferromagnetic", "kind_of_order_is_decided_in_this_method": false}, "notes_on_the_results": {"notes": ["In the calculated order, spins are parallel out to 4.20 Å, and opposed in 2/3 of the Fe–Fe pairs at 4.79 Å and in 3/5 at 5.89 Å. The real crystal's pattern can be another.", "It is an altermagnet, of d-wave type. No translation or inversion takes one spin's atoms to the other's, but a twofold screw rotation does. So the two spins' bands are split, with a sign that changes across two surfaces through Γ. Of the orders that were searched, the best that isn't an altermagnet lies within 4 meV per Fe of it, which is too close to rank. An order that alternates from cell to cell is no altermagnet. For each of the 7 distinct ways to double the cell, the one that is most like this order was also run, with no atom moved from this order's own relaxed structure. The lowest of those, which alternates across the (010) planes, lies within 4 meV per Fe of it, which is too close to rank. The energy that is given for the best other order counts the lowest of the doubled cells too.", "The splittings leave out spin–orbit coupling, and are between each band and the same band of the other spin at its k-point. A mean splitting is over a mesh of 1,009 k-points that is skewed to keep off the planes where symmetry allows no splitting. The largest splitting found in the top 1 eV of the filled states is 0.22 eV, between −0.23 and −0.01 eV from the Fermi level, at a point near k = (0.17, 0.27, 0.35). Bands are paired in order of energy, which understates a splitting where they cross. By BoltzTraP2, at 300 K and with one relaxation time for both spins, a current is polarised by 4% at most, which is less than the k-mesh resolves. Here k is in the reciprocal axes of the conventional cell.", "The remaining notes are on the crystal's structure and ground state.", "The magnetic order is undecided, since the lowest states are too close to rank with confidence."]}, "run_times": {"this_property": ["r²SCAN single point with band energies (24 atoms, 360 k-points, bands at 504 k-points, spin-polarised): 58 s on 16 vCPUs (AMD EPYC).", "BoltzTraP2, band interpolation and Boltzmann transport for one spin (24 atoms, 8 bands, 256 irreducible k-points): 3 s on 16 vCPUs (AMD EPYC).", "r²SCAN single point, 8 runs (spin-polarised): from 20 s (24 atoms, 192 k-points) to 72 s (48 atoms, 96 k-points) on 16 vCPUs (AMD EPYC), summing to 5.8 min.", "Together these used 1.8 vCPU-hours."]}}